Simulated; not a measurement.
{"formula": "PrRhO3", "space_group": "Pnma", "property": "relaxed structure and formation energy", "method": {"name": "r²SCAN", "program": "our DFT code", "known_error": "On compounds of trivalent lanthanides with 4f in the core in our tests, it missed measured volumes by 1.5% and five formation enthalpies by 0.1 eV per atom on average. Its competing phases and elements may have used any of our builds. Put on one zero, their energies agreed within 0.13 meV per atom in nine of ten, but about one magnetic run in fifty ended in another state."}, "notes": ["A learned potential took the relaxation's first steps, and DFT finished it. No distortion of lower symmetry was looked for, except any that an order of spins or orbitals brings, so the crystal may be unstable against one.", "The hull is built from a list of measured and predicted phases of these elements, in the same method. Most of those were relaxed by a learned potential and then loosely by DFT, which in a few left the potential's cell as it was.", "A label such as O1 counts that element's sites, in the structure's order.", "The formation energy is relative to double hcp Pr, fcc Rh and O₂ molecules.", "Our list of phases has no other structure of this formula, so none was compared.", "Pr is calculated as trivalent, with its 4f electrons held in the core, so their moment and levels are left out. Its PAW file is pslibrary's, regenerated with an added f projector that was set by agreement with VASP.", "Holding 4f in the core leaves false steps in formation energy from one lanthanide to the next. In our tests against measurement, and relative to La₂O₃, the sesquioxides in plain r²SCAN are bound too weakly by 0.4 eV for each Pr, 0.25 for Nd and 0.1 for Sm, and too strongly by up to 0.1 for Tb to Er and 0.2 for Tm. Gd's and Lu's, with 4f in the valence, are 0.15 and 0.2 too weak on that scale. The steps are smaller in alloys. The energy above the hull mostly cancels these steps. A frozen 4f shell overstates the lanthanides' contraction. In our r²SCAN tests against measured cells, insulators' volumes were typically 2% too large with Pr or Nd and 1 to 2% too small with Dy to Tm, against 0.5% too large with Y, La or Lu. Pr's filled 4f level can really lie above the anions' bands, and narrow the gap greatly. Pr₂O₃'s measured optical gap is 3.9 eV (quoted by Boust et al., arXiv:2110.00400), while in our test HSE06 gave 5.3 with Pr's 4f shell frozen."], "caution": "Some of these results are doubtful; see the notes after them.", "structure": {"cell": {"a": 5.819, "b": 7.847, "c": 5.418}, "sites": [["Pr", "4c", 0.072, 0.25, 0.4781], ["Rh", "4a", 0, 0, 0], ["O", "4c", 0.4709, 0.25, 0.6026], ["O", "8d", 0.1984, 0.5506, 0.6895]], "relaxed_in": "r²SCAN", "before_relaxation": {"source": "a measured one from the Crystallography Open Database", "space_group": "Pnma", "cell": {"a": 5.74, "b": 7.803, "c": 5.417}, "sites": [["Pr", "4c", 0.067, 0.25, 0.4813], ["Rh", "4a", 0, 0, 0], ["O", "4c", 0.4685, 0.25, 0.6023], ["O", "8d", 0.1973, 0.5516, 0.6897]]}}, "values": {"formation_energy_eV_per_atom": -2.323, "energy_above_hull_meV_per_atom": 0, "band_gap_eV": 0.85, "gap_is_direct": true, "least_direct_gap_eV": 0.85, "density_g_per_cm3": 7.83, "volume_Å3_per_atom": 12.37, "magnetic_order_without_4f_moments": "none", "dimensions_of_bonding": 3, "is_polar": false, "nearest_neighbours_Å": {"Rh–O": 2.05, "Pr–O": 2.35}, "neighbours": {"Pr": "8 O at 2.35 to 2.72 Å [1 more O at 3.20 Å]", "Rh": "6 O (2 at 2.05, 2 at 2.07 and 2 at 2.08 Å) [RhO₆ octahedron]", "O1": "2 Rh at 2.05 Å (147° apart) and 2 Pr at 2.35 and 2.42 Å", "O2": "2 Rh at 2.07 and 2.08 Å (147° apart) and 3 Pr (1 at 2.40, 1 at 2.58 and 1 at 2.72 Å)"}, "shortest_distances_of_other_pairs_Å": {"Pr–Rh": 3.17, "Pr–Pr": 3.82, "Rh–Rh": 3.92}, "lowest_mixture_of_other_formulas": [{"formula": "PrRh2O5", "space_group": "Pnma", "share_of_atoms": 0.686, "formation_energy_eV_per_atom": -1.81, "structure_is_by_analogy": true}, {"formula": "Pr2O3", "space_group": "Ia-3", "share_of_atoms": 0.286, "formation_energy_eV_per_atom": -3.548, "structure_is_from": "the Materials Project"}, {"formula": "Rh", "share_of_atoms": 0.029}], "energy_above_that_mixture_meV_per_atom": -68}, "measured": ["Measured at 294 K: a = 5.740 Å, b = 7.803 Å and c = 5.417 Å (Macquart et al., Crystal Growth & Design, 2006; COD 4511453). The relaxed volume is 2.0% larger. In the measured cell, the relaxed fractional coordinates put every atom within 0.04 Å of its measured place.", "The measured enthalpy of formation is −2.437 eV per atom, extrapolated from measurements at 875 to 1,325 K, at 298 K, from a solid-state electrochemical cell, taken here to be of the form with space group Pnma (Jacob and Muraleedharan, Journal of the American Ceramic Society, 2019).", "A measured enthalpy of formation is usually for about 298 K, and from the elements in their standard states. It includes zero-point motion and the heat that the compound and its elements take up from 0 K, which a calculated formation energy leaves out.", "Measured: formation enthalpy -1176 kJ/mol (extrapolated from measurements at 875 to 1,325 K, at 298 K, from a solid-state electrochemical cell).", "Measured: volume 12.13 Å³/atom (294 K, diffraction)."], "notes_on_the_results": {"notes": ["Through its 8 O, Pr shares faces with 2 Rh, edges with 4 Pr and 4 Rh, and corners with 6 Pr and 2 Rh. Through its 6 O, Rh shares faces with 2 Pr, edges with 4 Pr, and corners with 2 Pr and 6 Rh (Rh–O–Rh 147°).", "The relaxed crystal is itself among the listed phases, one from the Materials Project, and the Materials Project or the COD lists a sample in its space group.", "No moments survive from a start with parallel spins.", "The band gap is direct, at Γ.", "In our tests on compounds of Rh, Ir, Pd, Pt or Au with oxygen or a halogen, so narrow a gap in r²SCAN was typically 45 to 65% narrower than HSE06's, which may itself be too wide."]}, "run_times": {"relaxation_and_ground_state": ["The learned potential PET-OMat, first guess at the structure, which DFT may not use (20 atoms): 9 s on 4 vCPUs (AMD EPYC).", "Our DFT code, r²SCAN single point, 3 runs (20 atoms): from 22 s (36 k-points, spin-polarised) to 32 s (192 k-points) on 4 vCPUs (AMD EPYC), summing to 80 s.", "Our DFT code, r²SCAN relaxation (20 atoms, 72 k-points, 7 steps): 13 s on 16 vCPUs (AMD EPYC).", "Our DFT code, r²SCAN single point with band energies (20 atoms, 96 k-points, bands at 116 k-points): 14 s on 16 vCPUs (AMD EPYC).", "Our DFT code, r²SCAN single point with band energies (20 atoms, 96 k-points, bands at 5 k-points): 17 s on 4 vCPUs (AMD EPYC).", "Together these used 14 vCPU-minutes."]}}